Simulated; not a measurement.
{"formula": "CeY2In3Te6", "space_group": "C2/m", "property": "magnetic ground state among collinear orders", "method": {"name": "r²SCAN+rVV10", "program": "dft", "known_error": "On compounds of Ce, Yb and the actinides in our tests, it told rightly whether a magnet has a net moment or is an antiferromagnet in 29 of 41, and gave moments to 30 of 43 that have no magnetic order. Its competing phases and elements may have used any of our builds. Put on one zero, their energies agreed within 0.13 meV per atom in nine of ten, but about one magnetic run in fifty ended in another state."}, "notes": ["The moments are spins alone, and a site's is that within a sphere whose radius is about 0.4 of its atom's shortest bond.", "r²SCAN leaves the 4f electron of trivalent Ce at the Fermi level, which can make an insulator a metal. A partly filled 4f shell has several states in r²SCAN, and a calculation can end in one that is up to 0.1 eV per atom above the lowest.", "The ground state leaves out spin–orbit coupling, which may narrow or close its gap.", "Beside the open 4f shell of trivalent Ce, Eu or Yb, the gap in r²SCAN+rVV10 usually opens at the 4f levels, and was 4 to 8 times too narrow in our tests on five oxides.", "The moment on Ce is the spin alone, without the orbital moment, which opposes the spin and is usually larger."], "caution": "Some of these results are doubtful; see the notes after them.", "values": {"magnetic_order": "ferromagnetic", "kind_of_order_is_decided_in_this_method": false, "net_moment_μB_per_formula_unit": 1.0, "magnetisation_T": 0.028, "site_moments_μB": {"Ce": 1.06}, "list_of_orders": [{"order": "spins opposed in none of the Ce–Ce pairs at 7.68 Å and all at 8.41 Å", "energy_meV_per_magnetic_atom": -53}, {"order": "spins opposed in half of the Ce–Ce pairs at 7.68 Å and none at 8.41 Å", "energy_meV_per_magnetic_atom": -52}, {"order": "spins opposed in half of the Ce–Ce pairs at 7.68 Å and all at 8.41 Å", "energy_meV_per_magnetic_atom": -52}, {"order": "spins opposed in all of the Ce–Ce pairs at 7.68 Å and none at 8.41 Å", "energy_meV_per_magnetic_atom": -0.5}, {"order": "parallel spins", "energy_meV_per_magnetic_atom": 0}]}, "structure": {"cell": {"a": 7.684, "b": 13.299, "c": 8.408, "beta": 107.71}, "sites": [["Ce", "2a", 0, 0, 0], ["Y", "4g", 0, 0.333, 0], ["In", "2d", 0, 0.5, 0.5], ["In", "4h", 0, 0.1646, 0.5], ["Te", "4i", 0.2687, 0, 0.7782], ["Te", "8j", 0.2463, 0.1712, 0.225]], "relaxed_in": "r²SCAN+rVV10", "starting_structure": "a calculated one from the Alexandria database"}, "ground_state": {"method": "r²SCAN+rVV10", "program": "dft", "energy_above_hull_meV_per_atom": 33}, "notes_on_the_results": {"notes": ["By their coarse meshes of k-points, the list's energies can be several meV off.", "The magnetic order is undecided, since the runs disagree on how the lowest states rank. One of them has opposed spins and no net moment, and the values are for another.", "This is the lowest state found from seven collinear starts. The list's distances and energies, per Ce, are from rougher runs with fewer k-points, on the structure relaxed from parallel spins. With the two compared states relaxed and with the full k-points, the lowest of them no longer lies lower. The list leaves out further states, from +52 up.", "The rougher runs and the final ones disagree by far more than their k-points explain, so they probably reached different fillings of the orbitals. So the differences from parallel spins in the list aren't couplings of the spins, and the order is in doubt.", "Its bands and formation energy have no values with spin–orbit coupling, since the further runs for that didn't find the crystal's gap again, even without the coupling.", "The sizes of their spin moments in μB with the coupling, and in brackets without it, are: Ce 1.03 (1.06), net 1.02 (1.07) per formula unit."]}}